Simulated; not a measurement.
{"formula": "BaW2TeO9", "space_group": "P2_1", "property": "point defect", "of": {"defect": "F on O's site", "site": ["O", "2a", 0.0117, 0.144, 0.7037]}, "method": {"name": "r²SCAN supercell at one k-point, searched from several starting structures in PBEsol, corrected for its size, and set against HSE06's band edges", "program": "VASP 6.6.1, with our DFT code for the band edges and the permittivity, and pydefect 0.10.1 for the correction"}, "notes": ["The remaining notes are on the crystal's structure and ground state.", "A real form can lie above another if it is made at high pressure or temperature. DFT can also misrank two forms, as r²SCAN puts rutile above anatase, and hcp Co above bcc.", "In a wide-gap oxide of Ti, V, Nb, Ta, Mo or W, the gap in r²SCAN is typically 0 to 15% below the measured edge of absorption, by our tests."], "caution": "Some of these results are doubtful; see the notes after them.", "values": {"host_band_gap_eV": 4.61, "stable_charges": [1, 0, -1], "transition_levels": [{"charges": "+1/0", "above_valence_band_eV": 3.57, "below_conduction_band_eV": 1.04, "kind": "electron localised at the defect"}, {"charges": "0/-1", "above_valence_band_eV": null, "below_conduction_band_eV": null}], "formation_energy_with_fermi_level_at_valence_band_top_eV": {"+1": -2.06, "0": 1.5, "-1": 5.56}, "formation_energy_with_fermi_level_in_mid_gap_eV": 0.24, "growth_for_these_energies": {"favours_the_defect": "most", "chemical_potentials_from_elements_at_0_K_eV": {"F": -3.19, "O": -1.59}, "in_equilibrium_with": ["elemental Te", "solid TeO₂ from the Materials Project", "solid BaWO₄ from the Materials Project", "solid BaWTeO₅F₂"]}, "unpaired_electrons": {"+1": 0, "0": 1, "-1": 0}, "capture_of_a_carrier": {"charge_before": 0, "captures": "hole", "zero_phonon_line_eV": 3.57, "relaxation_energy_eV": 0.97, "mean_phonon_energy_meV": 77, "huang_rhys_factor": 12.7, "classical_barrier_to_nonradiative_capture_eV": 1.73, "emission_peak_if_radiative_eV": 2.6, "emission_width_at_300_K_eV": 0.68}}, "structure": {"cell": {"a": 5.518, "b": 7.471, "c": 8.914, "beta": 90.38}, "sites": [["Ba", "2a", 0.2339, 0, 0.4372], ["W", "2a", 0.2797, 0.5201, 0.2638], ["W", "2a", 0.2777, 0.6985, 0.8243], ["Te", "2a", 0.1231, 0.2588, 0.9134], ["O", "2a", 0.0117, 0.144, 0.7037], ["O", "2a", 0.0399, 0.4813, 0.8289], ["O", "2a", 0.0494, 0.3413, 0.1254], ["O", "2a", 0.2074, 0.6779, 0.0564], ["O", "2a", 0.2123, 0.7195, 0.6314], ["O", "2a", 0.2692, 0.3719, 0.416], ["O", "2a", 0.4668, 0.9047, 0.8562], ["O", "2a", 0.4826, 0.0463, 0.1712], ["O", "2a", 0.478, 0.6844, 0.3334]], "relaxed_in": "r²SCAN", "starting_structure": "a measured one from the Crystallography Open Database"}, "ground_state": {"method": "r²SCAN", "program": "our DFT code", "energy_above_hull_meV_per_atom": 8, "magnetic_order": "none"}, "notes_on_the_results": {"notes": ["Charges from +1 to −1 were calculated, in a supercell of 104 atoms whose images lie 11.6 Å apart. There, at one mean-value k-point, away from Γ, VASP relaxed 13 defect structures with PBEsol, and then, with r²SCAN, the best at each charge that the defect held. A relaxation stops, often at its first step in the second functional, once it is predicted to gain under 4 meV more in the first or 8 meV in the second, and that gain is counted. One that runs out of steps may have up to 50 meV left. The size correction (after Kumagai and Oba) uses a static permittivity of 13 to 23 by axis. Of three sites it is on the one that is lowest at a charge of +1, by 0.15 and 0.29 eV in PBEsol. Its other charges were started only there, and on another site its levels may differ. Of the nine sites that O has, only three were calculated.", "Aligned by the mean electrostatic potential, HSE06's valence-band top lies 0.60 eV below r²SCAN's, and its conduction-band bottom 0.42 eV above r²SCAN's, whose gap is 3.59 eV with the supercell's settings. These values leave out spin–orbit coupling, which narrows the ground state's gap by 0.08 eV. Unless it is said below, a deep level stays put while those edges move, so its depth changes by that edge's shift.", "At the level (+1/0) the electron is localised on a single W (one with 1 F and 5 O neighbours). Its energy is taken from the orbital that it fills, in the distorted cell with that orbital empty, since r²SCAN would spread it out, and moves with the conduction-band bottom from r²SCAN to HSE06. The level (0/−1) isn't settled, since if the localised electron comes out too deep, it comes out too near the conduction band. The crossing (+1/−1) doesn't depend on that, and lies 3.81 eV above the valence-band top.", "At a charge of +1, it has 1 W at 2.06 Å, 1 Te at 2.43 Å and 1 Ba at 2.80 Å, where O had 1 W at 1.88 Å, 1 Te at 2.14 Å and 1 Ba at 2.89 Å. At a charge of −1, it has 1 W at 1.99 Å and 1 Ba at 2.74 Å, where O had 1 W at 1.88 Å, 1 Te at 2.14 Å and 1 Ba at 2.89 Å (of which 1 Te is now 2.85 Å away), and lies 0.3 Å off the site. At a charge of 0 the defect has the localised electron. 67% of its orbital is on one W, with 7% on one O nearby. The W's 5 bonds to O, of 1.75 to 2.18 Å, lengthen by between 0.01 and 0.11 Å, and its bond to F, of 2.06 Å, lengthens by 0.02 Å.", "At a charge of 0 the defect can capture a hole from the valence-band top, which frees 3.57 eV. The atoms then move, by 3.1 amu^½ Å in mass-weighted distance, and give 0.97 eV to phonons, so the emission peaks at 2.60 eV. Of that relaxation, 0.31 eV is the correction for the cell's size, mostly for the ions' polarisation beyond it. The motion and its forces are only those within the cell. By the forces that set off that motion, the phonons' mean energy is 77 meV, and so the Huang–Rhys factor is 13. That makes the band 0.64 eV wide at half its height in the cold, and 0.68 eV at 300 K. The two states' parabolas cross 1.7 eV up, which is the classical barrier to capture without light. Any error in HSE06's gap passes into these energies. Stiff modes rule the phonons' mean energy, so the Huang–Rhys factor is a lower bound. The hole is taken from its band's edge, though by this method it first traps itself in this crystal, by 0.71 eV, which would lower the zero-phonon line by as much. In our tests in GaN, this method's emission peaks were 0.15 to 0.9 eV too low.", "By this method an electron also traps itself in the perfect crystal, by 0.67 eV, so no more than the rest of its depth binds it to the defect.", "These numbers aren't settled, and are only for information. Counted from the valence-band top, the runs put the level (0/−1) at 4.06 eV.", "F₂ and O₂ are taken as no richer than at 1000 K and 1 bar, and all else is at 0 K. With the Fermi level less than 2.06 eV above the valence-band top its energy is below zero, so it would form until it had pushed the Fermi level back.", "The charge 0 is stable by only 0.25 eV, which is within this method's error, so it may not be stable at all. Only the nearest neighbours are listed, so longer bonds may be left out. In such a compound of W, HSE06's gap may be too wide as well as too narrow, and the levels' depths err with it. The edges' error also passes into the formation energies of charged states, and of those with a shallow or localised carrier.", "The remaining notes are on the crystal's structure and ground state.", "The crystal lies 8 meV per atom above another structure of this formula, in space group Pnma."], "on_the_method": {"known_error": "Twenty donors' levels were 0.15 eV from measured ones on average, but the seven deeper than 0.1 eV were 0.4 off and the worst 1.4; formation energies were 0.5 eV off for Schottky and Frenkel pairs, nearly all in halides, and a like calculation of neutral oxygen vacancies was 0.8 eV off."}}, "run_times": {"this_property": ["Our DFT code, HSE06 single point with band energies (26 atoms, 16 k-points, bands at 5 k-points): 3.2 min on 16 vCPUs (AMD EPYC).", "Our DFT code, r²SCAN single point with band energies (26 atoms, 48 k-points, bands at 4 k-points): 15 s on 16 vCPUs (AMD EPYC).", "Our DFT code, r²SCAN DFPT Γ-point phonons, permittivity and Born charges with their ground state (26 atoms, 24 k-points, further k-points of its own for the field's response): 88 s on 16 vCPUs (AMD EPYC).", "pydefect, finite-size charge corrections, 15 runs: 2 to 3 s each on 4 vCPUs (AMD EPYC), summing to 39 s.", "Its runs, timed or not, include those on the perfect crystal, and any on an element, but not those behind its hull of competing phases."]}}